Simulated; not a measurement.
{"formula": "GaCrIrO6", "space_group": "P4_2nm", "property": "magnetic ordering temperature, exchange couplings and magnons", "method": {"name": "r²SCAN linear response, with a classical Monte Carlo", "program": "The DFT code and UppASD 6.0.2"}, "notes": ["The spins are turned slightly, with all the electrons free to relax, and the energy is mapped on E = −Σ J e·e over pairs of unit vectors, so a positive J favours parallel spins.", "The magnons are from linear spin-wave theory without anisotropy.", "The response leaves out the U with which the crystal was relaxed.", "The Curie–Weiss temperature is much rougher than an ordering temperature, and can have the wrong sign where couplings compete.", "A coupling's neighbours are the number of such pairs that an atom of its first site has, on average.", "An element's sites are numbered as they come in the structure.", "The values leave out spin–orbit coupling.", "The remaining notes are on the crystal's structure and ground state.", "The magnetic orders were compared without spin–orbit coupling, which is strong on Ir, and can change which is lowest.", "r²SCAN+U can choose the wrong magnetic order, or give one to a crystal that really has none."], "caution": "The crystal's structure or ground state is in some doubt; see the notes after the results.", "values": {"neel_temperature_K": 216, "mean_field_temperature_K": 284, "curie_weiss_temperature_K": -259, "model_keeps_the_order": true, "magnon_bandwidth_meV": 150, "fastest_magnon_speed_km_per_s": 33, "mean_spins_with_what_they_induce_μB": {"Cr": 2.25, "Ir": 0.68}, "chief_couplings": [{"pair": "Cr–Ir", "distance_Å": 3.04, "neighbours": 1, "spins": "opposed", "J_meV": -5.5}, {"pair": "Cr–Ir", "distance_Å": 3.5, "neighbours": 2, "spins": "opposed", "J_meV": -13.1}, {"pair": "Cr–Ir", "distance_Å": 3.5, "neighbours": 2, "spins": "parallel", "J_meV": 3.5}, {"pair": "Cr–Ir", "distance_Å": 5.41, "neighbours": 4, "spins": "parallel", "J_meV": 1.3}, {"pair": "Cr–Cr", "distance_Å": 4.48, "neighbours": 4, "spins": "opposed", "J_meV": -8.0}, {"pair": "Cr–Cr", "distance_Å": 5.53, "neighbours": 4, "spins": "opposed", "J_meV": -4.8}, {"pair": "Cr–Cr", "distance_Å": 5.53, "neighbours": 4, "spins": "parallel", "J_meV": 0.3}, {"pair": "Cr–Cr", "distance_Å": 6.33, "neighbours": 2, "spins": "parallel", "J_meV": -3.8}, {"pair": "Cr–Cr", "distance_Å": 6.33, "neighbours": 2, "spins": "parallel", "J_meV": -0.9}, {"pair": "Ir–Ir", "distance_Å": 4.48, "neighbours": 4, "spins": "opposed", "J_meV": -1.9}]}, "structure": {"cell": {"a": 4.478, "c": 9.069}, "sites": [["Ga", "2a", 0, 0, 0], ["Cr", "2a", 0, 0, 0.3327], ["Ir", "2a", 0, 0, 0.6674], ["O", "4c", 0.1926, 0.1926, 0.4986], ["O", "4c", 0.1966, 0.1966, 0.8323], ["O", "4c", 0.199, 0.199, 0.1683]], "relaxed_in": "r²SCAN+U (U = 1 eV on Cr)", "starting_structure": "a calculated one from the Alexandria database"}, "ground_state": {"method": "r²SCAN+U", "program": "dft", "energy_above_hull_meV_per_atom": 20, "magnetic_order": "antiferromagnetic"}, "notes_on_the_results": {"notes": ["In this calculation it is an insulator, with a gap of 0.25 eV. That is judged on a k-mesh, between whose points so narrow a gap may close. The moment on O2 (0.11 μB) counts as induced, and not as a spin. Induced moments are by Hirshfeld's partitioning.", "All of one atom's couplings add up to: Cr +91.2, Ir +45.4 meV. In such a sum each counts as positive where it favours this order. The model fades them out between 7 and 14 Å, and each sum is of the faded ones, though the chief couplings are given whole. In the model, parallel spins lie 63 meV per spin above this order, with the structure held.", "In the model this order is stable against every small turn, so no spiral, canting or other order lies lower.", "The response is on a k-mesh of 72 points, with a smearing of 0.05 eV.", "Moments on 4d and 5d elements, here Ir, often shrink when they're turned far, which this model leaves out.", "With the same couplings, quantum spins that all had one S would have mean-field and Curie–Weiss temperatures (S + 1)/S times as large as these classical ones. But the model's moments differ in size, and if the real spins do too, no such factor holds.", "For Cr, Mn, Fe and Ni, r²SCAN's couplings are usually too strong (judging by Alaei et al., arXiv:2504.15764). Classical spins order too low, which partly hides that in the temperature.", "The remaining notes are on the crystal's structure and ground state.", "The gap with spin–orbit coupling isn't given, since it didn't pass our checks.", "The crystal has moments on Ir, which has no U, and in our tests on such compounds so narrow a gap in r²SCAN+U was typically a seventh of HSE06's."]}, "run_times": {"this_property": ["r²SCAN single point (36 atoms, 36 k-points, spin-polarised, light settings): 76 s on 4 vCPUs (Intel Xeon).", "r²SCAN single point with exchange couplings (36 atoms, 72 k-points, spin-polarised): 15 min on 16 vCPUs (Intel Xeon).", "UppASD, classical Heisenberg Monte Carlo temperature scan with the model's ground state and spin waves (8 spins and 1,076 couplings per cell, supercells of some thousands of spins): 2.7 min on 2 vCPUs (AMD EPYC).", "Together these used 4.3 vCPU-hours."]}}